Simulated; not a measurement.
{"formula": "Ba2NiCu2", "space_group": "R-3m", "property": "one free layer's structure and bands, and the energy to peel it off the crystal", "method": {"name": "r²SCAN+rVV10", "program": "dft", "known_error": "Layers with moments or a Hubbard U are all but untested against measurement, and in our tests of r²SCAN+rVV10 on others its exfoliation energies lay within the wide scatter of measurements for three crystals and 35% under the one measurement for a fourth, and of gapless layers only graphene has been compared, whose work function it put 0.3 eV too low."}, "notes": ["The layer's values leave out spin–orbit coupling.", "The free layer keeps the order of spins that it has within the crystal, though the crystal as a whole is antiferromagnetic, and no other was tried.", "r²SCAN can give a metal moments that the real one lacks, so the layer's may be false, and so may the bands that it has with them.", "The layer was relaxed with about 14 Å of vacuum between its images, keeping its symmetry, and wasn't tested for distortions or unstable vibrations. Its cell is converged to about 0.3% by its stress, with any steps made between relaxations in fixed cells.", "The space group and the ground state are the bulk crystal's, as are the sizes of the errors in the later notes, though their warnings about the method hold for the layer too.", "The remaining notes are on the crystal's structure and ground state.", "r²SCAN+rVV10 can give a metal moments that are too large, or that the real one lacks, and can choose the wrong order."], "caution": "Some of these results are doubtful; see the notes after them.", "structure": {"free_layer": {"layer_group_in_its_standard_setting": "p-3m1", "cell": {"a": 4.221, "b": 4.221, "gamma": 120.0}, "columns": ["element", "x", "y", "height_Å", "moment_within_its_sphere_μB"], "atoms": [["Ba", 0.6667, 0.3333, -2.552, -0.03], ["Ba", 0.3333, 0.6667, 2.552, -0.03], ["Ni", 0.0, 0.0, 0.0, -0.27], ["Cu", 0.3333, 0.6667, -0.364, -0.02], ["Cu", 0.6667, 0.3333, 0.364, -0.02]], "relaxed_in": "r²SCAN+rVV10"}, "bulk_crystal": {"cell": {"a": 4.189, "c": 27.398}, "sites": [["Ba", "6c", 0, 0, 0.4281], ["Ni", "3a", 0, 0, 0], ["Cu", "6c", 0, 0, 0.3199]], "relaxed_in": "r²SCAN+rVV10", "starting_structure": "a calculated one from the Alexandria database"}}, "values": {"exfoliation_energy_meV_per_Å2": 46.2, "exfoliation_energy_meV_per_atom": 140, "layer_band_gap_eV": 0.0, "layer_states_at_fermi_level_per_eV_per_atom": 0.76, "layer_work_function_eV": 2.76, "layer_magnetic_order": "ferromagnetic", "layer_net_moment_μB_per_formula_unit": 0.42, "layer_thickness_between_outermost_nuclei_Å": 5.1, "layer_strain_when_freed_percent": 0.8, "layer_spacing_in_the_crystal_Å": 9.13, "shortest_contact_between_layers_Å": 3.94}, "ground_state": {"method": "r²SCAN+rVV10", "program": "dft", "energy_above_hull_meV_per_atom": 52, "magnetic_order": "antiferromagnetic"}, "notes_on_the_results": {"notes": ["Those differ slightly, which adds to the error of any difference between the runs, and can by itself fail a check.", "The shortest contact between the crystal's layers is Ba–Ba, which may be partly a chemical bond, unlike those in the van der Waals crystals of our tests.", "The remaining notes are on the crystal's structure and ground state.", "Relaxing the crystal in its magnetic order failed or led to another order, so its structure is not its own minimum."]}, "run_times": {"this_property": ["r²SCAN+rVV10 single point, 9 runs (10 atoms, 676 k-points, spin-polarised): 44 s to 4.8 min each on 16 vCPUs (AMD EPYC), summing to 28 min.", "r²SCAN+rVV10 single point, 2 runs (5 atoms, 169 k-points, spin-polarised, cell with vacuum): 69 to 85 s each on 4 vCPUs (AMD EPYC).", "r²SCAN+rVV10 relaxation in a fixed cell, 3 runs (5 atoms, 169 k-points, spin-polarised, cell with vacuum): from 2.4 min to 3.5 min (both of those: 3 steps) on 16 vCPUs (AMD EPYC), summing to 9.2 min.", "r²SCAN+rVV10 single point with band energies (5 atoms, 169 k-points, bands at 115 k-points, spin-polarised, cell with vacuum): 35 s on 16 vCPUs (AMD EPYC).", "Together these used 10 vCPU-hours."]}}